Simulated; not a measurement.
{"formula": "PbV2O6", "space_group": "C2/m", "property": "refractive index and optical absorption", "method": {"name": "r²SCAN+rVV10 by independent particles, moved to HSE06's gap, without excitons, local fields, phonons or spin–orbit coupling", "program": "dft", "known_error": "In our tests on 54 crystals with direct gaps over 1.2 eV, it missed the refractive index measured below the gap by 3% on average, while Abbe numbers were about a quarter too high, and absorption near the edge was often only half the measured."}, "notes": ["Local fields would lower the index and the absorption most for light polarised perpendicular to its layers. In our tests on four layered semiconductors, that index less the one within the layers was 0.2 to 0.6 too high, so a large birefringence may be half the real one, and a small one many times too small or of the wrong sign. If p, d or f levels of Pb form a band edge, spin–orbit coupling mixes them, which can brighten a weak or forbidden transition, though not one that parity forbids, and can shrink the spread between polarisations.", "The onsets share the error of HSE06's gap. In our tests on 25 oxides of early transition metals to which it gave 2 to 4 eV, HSE06 missed the measured gap, mostly an edge of absorption, by 0.4 eV on average, and was usually too wide.", "Coordinates of k are in the reciprocal axes of the conventional cell.", "The remaining notes are on the crystal's structure and ground state.", "In our tests on thirteen oxides of pentavalent V, the gap in r²SCAN was from 13% narrower than the measured one to 30% wider, and more often wider."], "caution": "Some of these results are doubtful; see the notes after them.", "values": {"refractive_index_at_long_wavelengths": 2.29, "electronic_permittivity": 5.24, "refractive_index_at_589_nm": 2.41, "refractive_index_at_589_nm_by_polarisation": {"along b": 2.3, "at 5° from c": 2.34, "nearly perpendicular to the bc plane": 2.57}, "birefringence_at_long_wavelengths": 0.217, "birefringence_at_589_nm": 0.262, "abbe_number": 14, "onset_of_direct_absorption_at_1_per_μm_eV": 3.4, "onset_above_band_gap_eV": 0.04, "onset_of_direct_absorption_at_10_per_μm_eV": 3.44, "direct_absorption_at_589_nm_per_μm": 0, "efficiency_of_an_ideal_solar_cell_0.5_μm_thick_by_direct_absorption_percent": 1.7}, "structure": {"cell": {"a": 15.473, "b": 3.656, "c": 9.349, "beta": 111.14}, "sites": [["Pb", "4i", 0.1243, 0, 0.2201], ["V", "4i", 0.1645, 0, 0.6324], ["V", "4i", 0.3951, 0, 0.1535], ["O", "4i", 0.0934, 0, 0.4548], ["O", "4i", 0.11, 0, 0.7928], ["O", "4i", 0.2735, 0, 0.6346], ["O", "4i", 0.3332, 0, 0.3058], ["O", "4i", 0.3325, 0, 0.9712], ["O", "4i", 0.4933, 0, 0.83]], "relaxed_in": "r²SCAN+rVV10", "starting_structure": "a calculated one from the Materials Project"}, "ground_state": {"method": "r²SCAN+rVV10", "program": "dft", "energy_above_hull_meV_per_atom": 12, "magnetic_order": "none"}, "notes_on_the_results": {"notes": ["Every transition is moved up by 1.00 eV, which makes the least direct gap 3.39 eV, as in HSE06. The band gap in HSE06 is 3.36 eV, and without phonons nothing is absorbed between the two.", "The transition across r²SCAN+rVV10's least direct gap, at a point near k = (0.9, 0.44, 0.09), is forbidden or nearly so: its Kane energy 2|p|²/m is under 0.01 eV. No transition at that point up to 3.0 eV higher has a mean Kane energy of 1 eV. But absorption is strong just above that gap, so the transition across the least direct gap doesn't describe the edge.", "Some polarisation reaches 1 per μm at 3.39 eV, and at 3.59 eV all of them do, a spread of 0.20 eV.", "Up to 10 eV, the mean ε₂, smoothed, has 6 peaks, of which the lowest in energy and the most prominent are 2.8 at 3.7 eV, 5.1 at 4.6 eV, 7.1 at 6.8 eV and 7.1 at 8.5 eV.", "Spin–orbit coupling, which is left out, narrows the least direct gap by 0.06 eV, and may move the onsets by as much.", "The remaining notes are on the crystal's structure and ground state.", "The crystal lies 12 meV per atom above another structure of this formula, one built by analogy with a form of PbNb₂O₆, in space group R-3."]}, "run_times": {"this_property": ["HSE06 single point with band energies (18 atoms, 60 k-points, bands at 5 k-points): 1.7 min on 16 vCPUs (AMD EPYC).", "r²SCAN+rVV10 single point with independent-particle optics (18 atoms, 81 k-points, 74 empty bands): 7.2 min on 4 vCPUs (AMD EPYC).", "r²SCAN+rVV10 single point with independent-particle optics (18 atoms, 81 k-points, 1 k-point for the optics, 46 empty bands): 26 s on 16 vCPUs (Intel Xeon).", "Together these used 63 vCPU-minutes."]}}